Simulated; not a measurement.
{"formula": "TlUTeO6", "space_group": "Imma", "property": "electric field gradients and quadrupole couplings", "method": {"name": "r²SCAN", "program": "dft", "known_error": "In our tests on 74 crystals, none a known magnet or with a U, 83 quadrupole couplings lay typically 10% from the measured ones, but small ones can be far off, and in four salts with nearly degenerate d orbitals Fe's Mössbauer splittings were mostly 1.6 to 3 times too large."}, "notes": ["The gradients are for atoms at rest. Vzz is the tensor's principal value of largest size. A coupling is the size of eQVzz/h, for the isotope's tabulated quadrupole moment Q (Stone, IAEA, INDC(NDS)-0833, 2021). A site's number counts its element's sites in the structure's order.", "Spin–orbit coupling is left out, which can move the gradients at and beside Tl, U and Te. In our tests it moved some heavy elements' by next to nothing, and Bi's in Bi₂Se₃ by over half.", "We haven't compared a gradient at Tl with measurement, so the known error doesn't cover it.", "The gradients are those of the magnetic state, whose order, uneven filling of the orbitals or slight distortion can give a site a gradient or an asymmetry that the structure's symmetry forbids. Where it makes a site's atoms differ, the largest is given. An NQR line leaves out the hyperfine field of that order, which would split it.", "The remaining notes are on the crystal's structure and ground state.", "A partly filled 5f shell has several states in r²SCAN, and a calculation can end in one that is up to 0.1 eV per atom above the lowest, with another gap and another ranking of the magnetic orders.", "The ground state's moments on uranium are the spins alone, without the orbital moments that spin–orbit coupling brings. The real moments on uranium, and their order, may be quite different, or they may vanish.", "r²SCAN puts the filled 5f levels of uranium too high and the empty ones too low, so the real gap may be much wider than r²SCAN's, as it was by 1.5 to 2 eV in our tests of three dioxides.", "With spin–orbit coupling a gap in r²SCAN is usually too narrow, so it needn't be nearer the real one than the gap without.", "r²SCAN can choose the wrong magnetic order, or give one to a crystal that really has none."], "structure": {"cell": {"a": 7.381, "b": 7.855, "c": 10.816}, "sites": [["Tl", "4e", 0, 0.25, 0.5631], ["U", "4a", 0, 0, 0], ["Te", "4c", 0.25, 0.25, 0.25], ["O", "4e", 0, 0.25, 0.3092], ["O", "4e", 0, 0.25, 0.9323], ["O", "16j", 0.2071, 0.078, 0.1292]], "relaxed_in": "r²SCAN", "starting_structure": "a calculated one from the Alexandria database"}, "values": {"sites": {"Tl": {"Vzz_1e21_V_per_m2": -9.51, "asymmetry": 0.39}, "U": {"Vzz_1e21_V_per_m2": null}, "Te": {"Vzz_1e21_V_per_m2": 13.7, "asymmetry": 0.17}, "O1": {"Vzz_1e21_V_per_m2": 13.4, "asymmetry": 0.71, "Vzz_axis": "along a", "isotope": "17O", "quadrupole_coupling_size_MHz": 8.3, "highest_NQR_line_MHz": 2.3}, "O2": {"Vzz_1e21_V_per_m2": 1.31, "asymmetry": 0.27, "Vzz_axis": "along b", "isotope": "17O", "quadrupole_coupling_size_MHz": 0.812, "highest_NQR_line_MHz": 0.24}, "O3": {"Vzz_1e21_V_per_m2": 11.5, "asymmetry": 0.18, "Vzz_axis": "towards a neighbouring Te", "isotope": "17O", "quadrupole_coupling_size_MHz": 7.15, "highest_NQR_line_MHz": 2.13}}}, "ground_state": {"method": "r²SCAN", "program": "dft", "energy_above_hull_meV_per_atom": 31, "magnetic_order": "antiferromagnetic"}, "notes_on_the_results": {"notes": ["In 10²¹ V/m², Vzz comes out as −29.1 (asymmetry 0.57) at U. That isn't given as a value, since the f shell may be partly filled, and this calculation can't be relied on for which of its orbitals are filled.", "By Löwdin's projections, O1's p orbital along the axis of Vzz holds 1.46 electrons, and the two across it 1.81 each on average; O2's p orbital along the axis of Vzz holds 1.50 electrons, and the two across it 1.61 each on average; O3's p orbital along the axis of Vzz holds 1.45 electrons, and the two across it 1.75 each on average. These counts move charge from anions to cations, so they compare only between sites with like neighbours, and to about 0.03 electron. In our tests such counts followed large changes of a gradient, but not always those of about 10%."]}, "run_times": {"this_property": ["r²SCAN single point with electric field gradients (18 atoms, 5×5×5 k-mesh, spin-polarised): 45 s on 16 vCPUs (Intel Xeon).", "r²SCAN single point (18 atoms, 5×5×5 k-mesh, spin-polarised): 62 s on 16 vCPUs (Intel Xeon).", "Together these used 29 vCPU-minutes."]}}